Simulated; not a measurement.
{"material": "amorphous Ta₀.₈Zr₀.₂O₂.₄ on GaN", "family": "amorphous insulators on GaN and silicon carbide", "design": {"channel": "GaN", "host": "Ta", "guest": "Zr", "share": 0.2, "nitrogen": 0}, "what": "one periodic stack of amorphous Ta₀.₈Zr₀.₂O₂.₄ and GaN(0001), with two interfaces", "formula": "Ga120Ta24Zr6H18N120O81", "method": "Quenched from the melt with the learned potential PET-MAD, and partly relaxed in r²SCAN with the channel's inner planes held. The barriers use this stack's line-up, HSE06 edges for the channel, and dielectric-dependent PBE0 edges for the vibrating glass. The channel is two mirrored halves, whose backs are capped with hydrogen and face each other across a gap.", "check_against_measurements": {"summary": "Barriers for holes were compared with 18 photoemission values from three groups, mostly of simple oxides on GaN. A change of insulator within one group's values was 0.63 eV off, against 1.03 eV for predicting no change, but among the metal oxides alone it was hardly better than predicting no change. Barriers for electrons failed the same check (1.6 eV off, no better than no change), and oxynitrides, the interface's own dipole and the other properties are unchecked.", "properties": {"barrier for holes": {"bar": "missed, with an error in a change of 0.63 eV, where 0.5 was allowed and predicting no change gives 1.03", "least_change_taken_as_resolved": "0.65 eV"}}, "failed": {"barrier for electrons": "an error in a change of 1.63 eV, against a bar of 0.50 and 1.60 for predicting no change"}}, "known_limit": "Against 12 measured cases on GaN and SiC, ten of this method's conduction edges were within about 0.8 eV, as often high as low. MgO's was about 3 eV too low, and that of an oxide of Al and Ti 1.5 eV too high. So a change in the barrier for electrons between insulators was no better than predicting none.", "caveats": ["By our own rule, a cell is partly crystallised if its cations' strongest Bragg peak is over half a perfect crystal's. Glassy ones have 0.15 to 0.4 of it, and some lie between.", "The hybrid's gaps of these glasses can miss those of real films by about 2 eV either way. Silica's is 9.9 eV against a measured 8.9 (Afanas'ev and Stesmans, 2000), and MgO's barriers on GaN are 2.3 eV for holes and 0.1 for electrons, against a measured 1.2 and 2.8 (Supardan and colleagues, 2019)."], "against_photoemission": "This very pair wasn't compared. In the check's Ta₂O₅ on GaN, the insulator's conduction edge over the channel's valence edge is 0.78 eV above one group's measured value, and the barrier for holes is 0.44 eV above one group's measured value. This design may miss by another amount.", "quench_ps": 13.8, "partly_crystallised": false, "strongest_bragg_peak_of_the_cations": 0.438, "barriers_ev": {"electrons": 1.171, "holes": 1.238}, "r2scan_gap_at_one_k_point_ev": 2.375, "largest_force_left_ev_angstrom": 0.152, "structure_from_learned_potential": {"lattice_angstrom": [[9.567, 5.524, 0.0], [-9.567, 5.524, 0.0], [0.0, 0.0, 45.262]], "sites_fractional": [["Ga", 0.9993, 0.5019, 0.6208], ["Ga", 0.1652, 0.8332, 0.622], ["Ga", 0.0032, 0.0059, 0.6214], ["Ga", 0.1712, 0.3354, 0.6177], ["Ga", 0.336, 0.6664, 0.6169], ["Ga", 0.3333, 0.1652, 0.6192], ["Ga", 0.5014, 0.5008, 0.6198], ["Ga", 0.6701, 0.8331, 0.6179], ["Ga", 0.4942, 0.9938, 0.6187], ["Ga", 0.666, 0.3285, 0.6215], ["Ga", 0.8318, 0.667, 0.6178], ["Ga", 0.838, 0.1702, 0.6208], ["N", 0.167, 0.6684, 0.6064], ["N", 0.3297, 0.9966, 0.6051], ["N", 0.1677, 0.1676, 0.605], ["N", 0.3364, 0.4992, 0.6043], ["N", 0.504, 0.8331, 0.6044], ["N", 0.5019, 0.3332, 0.6068], ["N", 0.6655, 0.6647, 0.6041], ["N", 0.8371, 0.0039, 0.6064], ["N", 0.6663, 0.1614, 0.6066], ["N", 0.8303, 0.4969, 0.6058], ["N", 0.0005, 0.8372, 0.6065], ["N", 0.0026, 0.3371, 0.606], ["Ga", 0.166, 0.6673, 0.5629], ["Ga", 0.3322, 0.999, 0.5625], ["Ga", 0.1666, 0.1662, 0.5623], ["Ga", 0.3341, 0.4997, 0.5618], ["Ga", 0.5009, 0.8337, 0.5618], ["Ga", 0.5006, 0.3334, 0.5631], ["Ga", 0.6662, 0.666, 0.5618], ["Ga", 0.8346, 0.0011, 0.5629], ["Ga", 0.6668, 0.1659, 0.563], ["Ga", 0.8326, 0.4989, 0.5628], ["Ga", 0.0009, 0.8347, 0.563], ["Ga", 0.0001, 0.3341, 0.5627], ["N", 0.0, 0.5, 0.5484], ["N", 0.1667, 0.8333, 0.5484], ["N", 0.0, 0.0, 0.5484], ["N", 0.1667, 0.3333, 0.5484], ["N", 0.3333, 0.6667, 0.5484], ["N", 0.3333, 0.1667, 0.5484], ["N", 0.5, 0.5, 0.5484], ["N", 0.6667, 0.8333, 0.5484], ["N", 0.5, 0.0, 0.5484], ["N", 0.6667, 0.3333, 0.5484], ["N", 0.8333, 0.6667, 0.5484], ["N", 0.8333, 0.1667, 0.5484], ["Ga", 0.0, 0.5, 0.5051], ["Ga", 0.1667, 0.8333, 0.5051], ["Ga", 0.0, 0.0, 0.5051], ["Ga", 0.1667, 0.3333, 0.5051], ["Ga", 0.3333, 0.6667, 0.5051], ["Ga", 0.3333, 0.1667, 0.5051], ["Ga", 0.5, 0.5, 0.5051], ["Ga", 0.6667, 0.8333, 0.5051], ["Ga", 0.5, 0.0, 0.5051], ["Ga", 0.6667, 0.3333, 0.5051], ["Ga", 0.8333, 0.6667, 0.5051], ["Ga", 0.8333, 0.1667, 0.5051], ["N", 0.1667, 0.6667, 0.491], ["N", 0.3333, 1.0, 0.491], ["N", 0.1667, 0.1667, 0.491], ["N", 0.3333, 0.5, 0.491], ["N", 0.5, 0.8333, 0.491], ["N", 0.5, 0.3333, 0.491], ["N", 0.6667, 0.6667, 0.491], ["N", 0.8333, 1.0, 0.491], ["N", 0.6667, 0.1667, 0.491], ["N", 0.8333, 0.5, 0.491], ["N", 0.0, 0.8333, 0.491], ["N", 1.0, 0.3333, 0.491], ["Ga", 0.1667, 0.6667, 0.4478], ["Ga", 0.3333, 1.0, 0.4478], ["Ga", 0.1667, 0.1667, 0.4478], ["Ga", 0.3333, 0.5, 0.4478], ["Ga", 0.5, 0.8333, 0.4478], ["Ga", 0.5, 0.3333, 0.4478], ["Ga", 0.6667, 0.6667, 0.4478], ["Ga", 0.8333, 1.0, 0.4478], ["Ga", 0.6667, 0.1667, 0.4478], ["Ga", 0.8333, 0.5, 0.4478], ["Ga", 0.0, 0.8333, 0.4478], ["Ga", 1.0, 0.3333, 0.4478], ["N", 0.0, 0.5, 0.4336], ["N", 0.1667, 0.8333, 0.4336], ["N", 0.0, 0.0, 0.4336], ["N", 0.1667, 0.3333, 0.4336], ["N", 0.3333, 0.6667, 0.4336], ["N", 0.3333, 0.1667, 0.4336], ["N", 0.5, 0.5, 0.4336], ["N", 0.6667, 0.8333, 0.4336], ["N", 0.5, 0.0, 0.4336], ["N", 0.6667, 0.3333, 0.4336], ["N", 0.8333, 0.6667, 0.4336], ["N", 0.8333, 0.1667, 0.4336], ["Ga", 0.0, 0.5, 0.3904], ["Ga", 0.1667, 0.8333, 0.3904], ["Ga", 0.0, 0.0, 0.3904], ["Ga", 0.1667, 0.3333, 0.3904], ["Ga", 0.3333, 0.6667, 0.3904], ["Ga", 0.3333, 0.1667, 0.3904], ["Ga", 0.5, 0.5, 0.3904], ["Ga", 0.6667, 0.8333, 0.3904], ["Ga", 0.5, 0.0, 0.3904], ["Ga", 0.6667, 0.3333, 0.3904], ["Ga", 0.8333, 0.6667, 0.3904], ["Ga", 0.8333, 0.1667, 0.3904], ["N", 0.1667, 0.6667, 0.3762], ["N", 0.3333, 1.0, 0.3762], ["N", 0.1667, 0.1667, 0.3762], ["N", 0.3333, 0.5, 0.3762], ["N", 0.5, 0.8333, 0.3762], ["N", 0.5, 0.3333, 0.3762], ["N", 0.6667, 0.6667, 0.3762], ["N", 0.8333, 1.0, 0.3762], ["N", 0.6667, 0.1667, 0.3762], ["N", 0.8333, 0.5, 0.3762], ["N", 0.0, 0.8333, 0.3762], ["N", 1.0, 0.3333, 0.3762], ["H", 0.3333, 1.0, 0.3537], ["H", 0.1667, 0.1667, 0.3537], ["H", 0.3333, 0.5, 0.3537], ["H", 0.5, 0.8333, 0.3537], ["H", 0.6667, 0.6667, 0.3537], ["H", 0.6667, 0.1667, 0.3537], ["H", 0.8333, 0.5, 0.3537], ["H", 0.0, 0.8333, 0.3537], ["H", 1.0, 0.3333, 0.3537], ["Ga", 0.9975, 0.506, 0.0012], ["Ga", 0.1678, 0.8372, 0.9989], ["Ga", 0.9982, 0.9995, 0.0001], ["Ga", 0.1571, 0.3308, 0.0006], ["Ga", 0.3369, 0.6706, 0.9999], ["Ga", 0.3292, 0.1686, 0.9982], ["Ga", 0.4924, 0.4975, 0.0002], ["Ga", 0.6682, 0.8354, 0.0019], ["Ga", 0.5024, 0.0012, 0.9994], ["Ga", 0.6664, 0.3321, 0.0012], ["Ga", 0.8311, 0.6668, 0.0008], ["Ga", 0.8292, 0.1672, 0.0005], ["N", 0.1711, 0.6727, 0.0136], ["N", 0.336, 0.0047, 0.0128], ["N", 0.1637, 0.1668, 0.0144], ["N", 0.3259, 0.4991, 0.0141], ["N", 0.5016, 0.8355, 0.0151], ["N", 0.4972, 0.3323, 0.0132], ["N", 0.6609, 0.6637, 0.014], ["N", 0.8344, 0.0026, 0.0147], ["N", 0.6644, 0.165, 0.0152], ["N", 0.8281, 0.501, 0.0154], ["N", 0.9997, 0.8334, 0.0141], ["N", 0.9946, 0.3366, 0.0143], ["Ga", 0.168, 0.6682, 0.057], ["Ga", 0.3342, 0.001, 0.0565], ["Ga", 0.1667, 0.1665, 0.0572], ["Ga", 0.3322, 0.5001, 0.0572], ["Ga", 0.5001, 0.8339, 0.0576], ["Ga", 0.4993, 0.3327, 0.0568], ["Ga", 0.6658, 0.6659, 0.0573], ["Ga", 0.834, 0.0007, 0.0576], ["Ga", 0.6663, 0.1659, 0.0577], ["Ga", 0.8325, 0.5001, 0.0578], ["Ga", 0.0005, 0.8335, 0.0572], ["Ga", 0.9993, 0.3338, 0.0574], ["N", 0.0, 0.5, 0.0715], ["N", 0.1667, 0.8333, 0.0715], ["N", 0.0, 0.0, 0.0715], ["N", 0.1667, 0.3333, 0.0715], ["N", 0.3333, 0.6667, 0.0715], ["N", 0.3333, 0.1667, 0.0715], ["N", 0.5, 0.5, 0.0715], ["N", 0.6667, 0.8333, 0.0715], ["N", 0.5, 0.0, 0.0715], ["N", 0.6667, 0.3333, 0.0715], ["N", 0.8333, 0.6667, 0.0715], ["N", 0.8333, 0.1667, 0.0715], ["Ga", 0.0, 0.5, 0.1148], ["Ga", 0.1667, 0.8333, 0.1148], ["Ga", 0.0, 0.0, 0.1148], ["Ga", 0.1667, 0.3333, 0.1148], ["Ga", 0.3333, 0.6667, 0.1148], ["Ga", 0.3333, 0.1667, 0.1148], ["Ga", 0.5, 0.5, 0.1148], ["Ga", 0.6667, 0.8333, 0.1148], ["Ga", 0.5, 0.0, 0.1148], ["Ga", 0.6667, 0.3333, 0.1148], ["Ga", 0.8333, 0.6667, 0.1148], ["Ga", 0.8333, 0.1667, 0.1148], ["N", 0.1667, 0.6667, 0.1289], ["N", 0.3333, 1.0, 0.1289], ["N", 0.1667, 0.1667, 0.1289], ["N", 0.3333, 0.5, 0.1289], ["N", 0.5, 0.8333, 0.1289], ["N", 0.5, 0.3333, 0.1289], ["N", 0.6667, 0.6667, 0.1289], ["N", 0.8333, 1.0, 0.1289], ["N", 0.6667, 0.1667, 0.1289], ["N", 0.8333, 0.5, 0.1289], ["N", 0.0, 0.8333, 0.1289], ["N", 1.0, 0.3333, 0.1289], ["Ga", 0.1667, 0.6667, 0.1721], ["Ga", 0.3333, 1.0, 0.1721], ["Ga", 0.1667, 0.1667, 0.1721], ["Ga", 0.3333, 0.5, 0.1721], ["Ga", 0.5, 0.8333, 0.1721], ["Ga", 0.5, 0.3333, 0.1721], ["Ga", 0.6667, 0.6667, 0.1721], ["Ga", 0.8333, 1.0, 0.1721], ["Ga", 0.6667, 0.1667, 0.1721], ["Ga", 0.8333, 0.5, 0.1721], ["Ga", 0.0, 0.8333, 0.1721], ["Ga", 1.0, 0.3333, 0.1721], ["N", 0.0, 0.5, 0.1863], ["N", 0.1667, 0.8333, 0.1863], ["N", 0.0, 0.0, 0.1863], ["N", 0.1667, 0.3333, 0.1863], ["N", 0.3333, 0.6667, 0.1863], ["N", 0.3333, 0.1667, 0.1863], ["N", 0.5, 0.5, 0.1863], ["N", 0.6667, 0.8333, 0.1863], ["N", 0.5, 0.0, 0.1863], ["N", 0.6667, 0.3333, 0.1863], ["N", 0.8333, 0.6667, 0.1863], ["N", 0.8333, 0.1667, 0.1863], ["Ga", 0.0, 0.5, 0.2295], ["Ga", 0.1667, 0.8333, 0.2295], ["Ga", 0.0, 0.0, 0.2295], ["Ga", 0.1667, 0.3333, 0.2295], ["Ga", 0.3333, 0.6667, 0.2295], ["Ga", 0.3333, 0.1667, 0.2295], ["Ga", 0.5, 0.5, 0.2295], ["Ga", 0.6667, 0.8333, 0.2295], ["Ga", 0.5, 0.0, 0.2295], ["Ga", 0.6667, 0.3333, 0.2295], ["Ga", 0.8333, 0.6667, 0.2295], ["Ga", 0.8333, 0.1667, 0.2295], ["N", 0.1667, 0.6667, 0.2437], ["N", 0.3333, 1.0, 0.2437], ["N", 0.1667, 0.1667, 0.2437], ["N", 0.3333, 0.5, 0.2437], ["N", 0.5, 0.8333, 0.2437], ["N", 0.5, 0.3333, 0.2437], ["N", 0.6667, 0.6667, 0.2437], ["N", 0.8333, 1.0, 0.2437], ["N", 0.6667, 0.1667, 0.2437], ["N", 0.8333, 0.5, 0.2437], ["N", 0.0, 0.8333, 0.2437], ["N", 1.0, 0.3333, 0.2437], ["H", 0.3333, 1.0, 0.2662], ["H", 0.1667, 0.1667, 0.2662], ["H", 0.3333, 0.5, 0.2662], ["H", 0.5, 0.8333, 0.2662], ["H", 0.6667, 0.6667, 0.2662], ["H", 0.6667, 0.1667, 0.2662], ["H", 0.8333, 0.5, 0.2662], ["H", 0.0, 0.8333, 0.2662], ["H", 1.0, 0.3333, 0.2662], ["O", 0.29, 0.1738, 0.9575], ["O", 0.1221, 0.2998, 0.9598], ["O", 0.3732, 0.4094, 0.7131], ["Ta", 0.9254, 0.8394, 0.7475], ["Zr", 0.9555, 0.642, 0.6865], ["Zr", 0.742, 0.2337, 0.6928], ["O", 0.0345, 0.0306, 0.8171], ["O", 0.4751, 0.5448, 0.8056], ["Ta", 0.9599, 0.1514, 0.9313], ["Ta", 0.7467, 0.2481, 0.801], ["Zr", 0.3319, 0.2475, 0.7399], ["O", 0.3604, 0.1229, 0.7749], ["O", 0.4356, 0.4625, 0.961], ["O", 0.4141, 0.3588, 0.9028], ["O", 0.3554, 0.6528, 0.6567], ["O", 0.4901, 0.0725, 0.8589], ["O", 0.1773, 0.6163, 0.8549], ["O", 0.3662, 0.8739, 0.7195], ["O", 0.7382, 0.2389, 0.8416], ["Ta", 0.7282, 0.97, 0.7319], ["Ta", 0.4509, 0.0336, 0.7516], ["O", 0.6794, 0.3069, 0.9619], ["O", 0.6634, 0.2851, 0.6609], ["Ta", 0.8654, 0.0178, 0.8098], ["Ta", 0.4326, 0.1953, 0.8756], ["Ta", 0.4367, 0.815, 0.6866], ["O", 0.4969, 0.6773, 0.7014], ["O", 0.9894, 0.5552, 0.9638], ["O", 0.8669, 0.9697, 0.7628], ["O", 0.831, 0.4248, 0.9124], ["O", 0.6477, 0.033, 0.9065], ["O", 0.5585, 0.8701, 0.8525], ["Ta", 0.74, 0.4773, 0.7444], ["Zr", 0.9368, 0.6141, 0.9289], ["Ta", 0.1531, 0.9978, 0.9323], ["O", 0.3339, 0.0788, 0.7213], ["O", 0.8184, 0.0595, 0.8464], ["O", 0.1397, 0.147, 0.7128], ["Ta", 0.2966, 0.4723, 0.7879], ["O", 0.8286, 0.1644, 0.9594], ["Ta", 0.5243, 0.8421, 0.9364], ["O", 0.3882, 0.7191, 0.8104], ["O", 0.6024, 0.7265, 0.9133], ["O", 0.0286, 0.0511, 0.6624], ["O", 0.8777, 0.1986, 0.6621], ["O", 0.1201, 0.3799, 0.7069], ["O", 0.9025, 0.2432, 0.9068], ["O", 0.2864, 0.0562, 0.9017], ["O", 0.9828, 0.5181, 0.6607], ["O", 0.7472, 0.5876, 0.7086], ["O", 0.1333, 0.1677, 0.9152], ["Ta", 0.7898, 0.7952, 0.9302], ["O", 0.6887, 0.8169, 0.658], ["O", 0.1177, 0.6467, 0.9101], ["O", 0.1985, 0.8505, 0.8246], ["O", 0.58, 0.9345, 0.7551], ["O", 0.5085, 0.5202, 0.6615], ["O", 0.2923, 0.5752, 0.7554], ["O", 0.3131, 0.8576, 0.7708], ["Ta", 0.7273, 0.2465, 0.9279], ["O", 0.2575, 0.6405, 0.7038], ["O", 0.3879, 0.7052, 0.9599], ["O", 0.244, 0.292, 0.7744], ["O", 0.1037, 0.6234, 0.781], ["O", 0.5739, 0.2201, 0.9061], ["Ta", 0.0323, 0.2044, 0.6877], ["O", 0.8244, 0.6857, 0.9602], ["O", 0.4337, 0.9277, 0.6567], ["O", 0.8283, 0.4155, 0.7157], ["Zr", 0.1836, 0.0083, 0.687], ["O", 0.0543, 0.6692, 0.7269], ["O", 0.8509, 0.9741, 0.9126], ["O", 0.8165, 0.6587, 0.7631], ["O", 0.6782, 0.6687, 0.8516], ["O", 0.5756, 0.1175, 0.7882], ["Ta", 0.2963, 0.3462, 0.9351], ["O", 0.7471, 0.817, 0.719], ["O", 0.2469, 0.4697, 0.9137], ["O", 0.7908, 0.411, 0.78], ["O", 0.7442, 0.617, 0.9071], ["O", 0.9875, 0.8334, 0.916], ["O", 0.4318, 0.5901, 0.8667], ["O", 0.1237, 0.8206, 0.6632], ["O", 0.627, 0.9632, 0.696], ["Ta", 0.2095, 0.689, 0.8159], ["O", 0.3142, 0.1573, 0.8421], ["O", 0.9971, 0.8513, 0.7093], ["O", 0.8618, 0.1754, 0.7907], ["O", 0.0821, 0.9184, 0.7699], ["Ta", 0.5451, 0.7056, 0.832], ["O", 0.7062, 0.8391, 0.8088], ["O", 0.9877, 0.9945, 0.9589], ["Ta", 0.2497, 0.6187, 0.8928], ["Ta", 0.5775, 0.5447, 0.8828], ["O", 0.5511, 0.3734, 0.7468], ["O", 0.1811, 0.8857, 0.9591], ["Ta", 0.2178, 0.6973, 0.7444], ["O", 0.5309, 0.9898, 0.959], ["O", 0.191, 0.3452, 0.6591], ["O", 0.3128, 0.1327, 0.6585], ["O", 0.607, 0.1556, 0.727], ["O", 0.5684, 0.3918, 0.8625], ["O", 0.8744, 0.1484, 0.7166], ["O", 0.1639, 0.4631, 0.812], ["Ta", 0.6602, 0.6714, 0.6831], ["Ta", 0.3047, 0.4985, 0.6891], ["O", 0.684, 0.8437, 0.9606], ["Zr", 0.2141, 0.0248, 0.8081], ["Ta", 0.6493, 0.0518, 0.8652], ["O", 0.3988, 0.7919, 0.9032], ["O", 0.8142, 0.6653, 0.6584]]}, "structure_after_r2scan": {"lattice_angstrom": [[9.567, 5.524, 0.0], [-9.567, 5.524, 0.0], [0.0, 0.0, 45.262]], "sites_fractional": [["Ga", 0.9999, 0.5011, 0.6208], ["Ga", 0.166, 0.8318, 0.6219], ["Ga", 0.0039, 0.0046, 0.6212], ["Ga", 0.1716, 0.334, 0.6177], ["Ga", 0.3366, 0.6655, 0.6172], ["Ga", 0.334, 0.1646, 0.6195], ["Ga", 0.5021, 0.5001, 0.6201], ["Ga", 0.6711, 0.8322, 0.618], ["Ga", 0.495, 0.993, 0.6193], ["Ga", 0.6667, 0.3275, 0.6217], ["Ga", 0.8327, 0.6662, 0.6179], ["Ga", 0.8385, 0.1691, 0.6208], ["N", 0.168, 0.6675, 0.6064], ["N", 0.3309, 0.9957, 0.6054], ["N", 0.1685, 0.1667, 0.6049], ["N", 0.3371, 0.4988, 0.6045], ["N", 0.5045, 0.8323, 0.6047], ["N", 0.5027, 0.3328, 0.607], ["N", 0.6661, 0.6637, 0.6043], ["N", 0.8377, 0.0029, 0.6063], ["N", 0.6668, 0.1605, 0.6067], ["N", 0.831, 0.4962, 0.6059], ["N", 0.0015, 0.8362, 0.6065], ["N", 0.0033, 0.3363, 0.6061], ["Ga", 0.1662, 0.6672, 0.5629], ["Ga", 0.3324, 0.9989, 0.5627], ["Ga", 0.1668, 0.1662, 0.5623], ["Ga", 0.3343, 0.4996, 0.5619], ["Ga", 0.501, 0.8338, 0.562], ["Ga", 0.5008, 0.3335, 0.5633], ["Ga", 0.6662, 0.6658, 0.5619], ["Ga", 0.8346, 0.001, 0.5629], ["Ga", 0.6667, 0.1657, 0.5632], ["Ga", 0.8326, 0.4989, 0.5629], ["Ga", 0.0009, 0.8346, 0.5631], ["Ga", 0.0002, 0.3341, 0.5628], ["N", 0.0, 0.5, 0.5484], ["N", 0.1667, 0.8333, 0.5484], ["N", 0.0, 0.0, 0.5484], ["N", 0.1667, 0.3333, 0.5484], ["N", 0.3333, 0.6667, 0.5484], ["N", 0.3333, 0.1667, 0.5484], ["N", 0.5, 0.5, 0.5484], ["N", 0.6667, 0.8333, 0.5484], ["N", 0.5, 0.0, 0.5484], ["N", 0.6667, 0.3333, 0.5484], ["N", 0.8333, 0.6667, 0.5484], ["N", 0.8333, 0.1667, 0.5484], ["Ga", 0.0, 0.5, 0.5051], ["Ga", 0.1667, 0.8333, 0.5051], ["Ga", 0.0, 0.0, 0.5051], ["Ga", 0.1667, 0.3333, 0.5051], ["Ga", 0.3333, 0.6667, 0.5051], ["Ga", 0.3333, 0.1667, 0.5051], ["Ga", 0.5, 0.5, 0.5051], ["Ga", 0.6667, 0.8333, 0.5051], ["Ga", 0.5, 0.0, 0.5051], ["Ga", 0.6667, 0.3333, 0.5051], ["Ga", 0.8333, 0.6667, 0.5051], ["Ga", 0.8333, 0.1667, 0.5051], ["N", 0.1667, 0.6667, 0.491], ["N", 0.3333, 1.0, 0.491], ["N", 0.1667, 0.1667, 0.491], ["N", 0.3333, 0.5, 0.491], ["N", 0.5, 0.8333, 0.491], ["N", 0.5, 0.3333, 0.491], ["N", 0.6667, 0.6667, 0.491], ["N", 0.8333, 1.0, 0.491], ["N", 0.6667, 0.1667, 0.491], ["N", 0.8333, 0.5, 0.491], ["N", 0.0, 0.8333, 0.491], ["N", 1.0, 0.3333, 0.491], ["Ga", 0.1667, 0.6667, 0.4478], ["Ga", 0.3333, 1.0, 0.4478], ["Ga", 0.1667, 0.1667, 0.4478], ["Ga", 0.3333, 0.5, 0.4478], ["Ga", 0.5, 0.8333, 0.4478], ["Ga", 0.5, 0.3333, 0.4478], ["Ga", 0.6667, 0.6667, 0.4478], ["Ga", 0.8333, 1.0, 0.4478], ["Ga", 0.6667, 0.1667, 0.4478], ["Ga", 0.8333, 0.5, 0.4478], ["Ga", 0.0, 0.8333, 0.4478], ["Ga", 1.0, 0.3333, 0.4478], ["N", 0.0, 0.5, 0.4336], ["N", 0.1667, 0.8333, 0.4336], ["N", 0.0, 0.0, 0.4336], ["N", 0.1667, 0.3333, 0.4336], ["N", 0.3333, 0.6667, 0.4336], ["N", 0.3333, 0.1667, 0.4336], ["N", 0.5, 0.5, 0.4336], ["N", 0.6667, 0.8333, 0.4336], ["N", 0.5, 0.0, 0.4336], ["N", 0.6667, 0.3333, 0.4336], ["N", 0.8333, 0.6667, 0.4336], ["N", 0.8333, 0.1667, 0.4336], ["Ga", 0.0, 0.5, 0.3904], ["Ga", 0.1667, 0.8333, 0.3904], ["Ga", 0.0, 0.0, 0.3904], ["Ga", 0.1667, 0.3333, 0.3904], ["Ga", 0.3333, 0.6667, 0.3904], ["Ga", 0.3333, 0.1667, 0.3904], ["Ga", 0.5, 0.5, 0.3904], ["Ga", 0.6667, 0.8333, 0.3904], ["Ga", 0.5, 0.0, 0.3904], ["Ga", 0.6667, 0.3333, 0.3904], ["Ga", 0.8333, 0.6667, 0.3904], ["Ga", 0.8333, 0.1667, 0.3904], ["N", 0.1667, 0.6667, 0.3762], ["N", 0.3333, 1.0, 0.3762], ["N", 0.1667, 0.1667, 0.3762], ["N", 0.3333, 0.5, 0.3762], ["N", 0.5, 0.8333, 0.3762], ["N", 0.5, 0.3333, 0.3762], ["N", 0.6667, 0.6667, 0.3762], ["N", 0.8333, 1.0, 0.3762], ["N", 0.6667, 0.1667, 0.3762], ["N", 0.8333, 0.5, 0.3762], ["N", 0.0, 0.8333, 0.3762], ["N", 1.0, 0.3333, 0.3762], ["H", 0.3333, 1.0, 0.3537], ["H", 0.1667, 0.1667, 0.3537], ["H", 0.3333, 0.5, 0.3537], ["H", 0.5, 0.8333, 0.3537], ["H", 0.6667, 0.6667, 0.3537], ["H", 0.6667, 0.1667, 0.3537], ["H", 0.8333, 0.5, 0.3537], ["H", 0.0, 0.8333, 0.3537], ["H", 1.0, 0.3333, 0.3537], ["Ga", 0.9986, 0.5065, 0.0004], ["Ga", 0.1683, 0.8374, 0.9989], ["Ga", 0.9989, 0.9998, 0.0003], ["Ga", 0.1575, 0.3308, 0.0006], ["Ga", 0.3369, 0.6703, 0.0001], ["Ga", 0.3297, 0.1688, 0.9982], ["Ga", 0.4924, 0.4972, 1.0], ["Ga", 0.6685, 0.8351, 0.0019], ["Ga", 0.5032, 0.0009, 0.9992], ["Ga", 0.6672, 0.3317, 0.0012], ["Ga", 0.8317, 0.667, 0.0007], ["Ga", 0.8296, 0.1671, 0.0007], ["N", 0.1712, 0.6729, 0.0135], ["N", 0.3368, 0.0049, 0.0126], ["N", 0.1645, 0.1672, 0.0144], ["N", 0.3263, 0.4988, 0.0141], ["N", 0.5023, 0.8354, 0.015], ["N", 0.498, 0.3325, 0.0131], ["N", 0.6614, 0.6636, 0.0139], ["N", 0.8348, 0.0024, 0.0147], ["N", 0.6649, 0.1645, 0.0153], ["N", 0.8297, 0.5013, 0.015], ["N", 0.0004, 0.8338, 0.0141], ["N", 0.9951, 0.337, 0.0141], ["Ga", 0.1678, 0.6681, 0.0569], ["Ga", 0.3343, 0.0011, 0.0564], ["Ga", 0.1666, 0.1666, 0.0572], ["Ga", 0.3321, 0.5, 0.0572], ["Ga", 0.5002, 0.834, 0.0576], ["Ga", 0.4994, 0.3327, 0.0568], ["Ga", 0.6658, 0.6658, 0.0573], ["Ga", 0.834, 0.0007, 0.0576], ["Ga", 0.6662, 0.1658, 0.0577], ["Ga", 0.8328, 0.5002, 0.0576], ["Ga", 0.0005, 0.8335, 0.0572], ["Ga", 0.9993, 0.334, 0.0573], ["N", 0.0, 0.5, 0.0715], ["N", 0.1667, 0.8333, 0.0715], ["N", 0.0, 0.0, 0.0715], ["N", 0.1667, 0.3333, 0.0715], ["N", 0.3333, 0.6667, 0.0715], ["N", 0.3333, 0.1667, 0.0715], ["N", 0.5, 0.5, 0.0715], ["N", 0.6667, 0.8333, 0.0715], ["N", 0.5, 0.0, 0.0715], ["N", 0.6667, 0.3333, 0.0715], ["N", 0.8333, 0.6667, 0.0715], ["N", 0.8333, 0.1667, 0.0715], ["Ga", 0.0, 0.5, 0.1148], ["Ga", 0.1667, 0.8333, 0.1148], ["Ga", 0.0, 0.0, 0.1148], ["Ga", 0.1667, 0.3333, 0.1148], ["Ga", 0.3333, 0.6667, 0.1148], ["Ga", 0.3333, 0.1667, 0.1148], ["Ga", 0.5, 0.5, 0.1148], ["Ga", 0.6667, 0.8333, 0.1148], ["Ga", 0.5, 0.0, 0.1148], ["Ga", 0.6667, 0.3333, 0.1148], ["Ga", 0.8333, 0.6667, 0.1148], ["Ga", 0.8333, 0.1667, 0.1148], ["N", 0.1667, 0.6667, 0.1289], ["N", 0.3333, 1.0, 0.1289], ["N", 0.1667, 0.1667, 0.1289], ["N", 0.3333, 0.5, 0.1289], ["N", 0.5, 0.8333, 0.1289], ["N", 0.5, 0.3333, 0.1289], ["N", 0.6667, 0.6667, 0.1289], ["N", 0.8333, 1.0, 0.1289], ["N", 0.6667, 0.1667, 0.1289], ["N", 0.8333, 0.5, 0.1289], ["N", 0.0, 0.8333, 0.1289], ["N", 1.0, 0.3333, 0.1289], ["Ga", 0.1667, 0.6667, 0.1721], ["Ga", 0.3333, 1.0, 0.1721], ["Ga", 0.1667, 0.1667, 0.1721], ["Ga", 0.3333, 0.5, 0.1721], ["Ga", 0.5, 0.8333, 0.1721], ["Ga", 0.5, 0.3333, 0.1721], ["Ga", 0.6667, 0.6667, 0.1721], ["Ga", 0.8333, 1.0, 0.1721], ["Ga", 0.6667, 0.1667, 0.1721], ["Ga", 0.8333, 0.5, 0.1721], ["Ga", 0.0, 0.8333, 0.1721], ["Ga", 1.0, 0.3333, 0.1721], ["N", 0.0, 0.5, 0.1863], ["N", 0.1667, 0.8333, 0.1863], ["N", 0.0, 0.0, 0.1863], ["N", 0.1667, 0.3333, 0.1863], ["N", 0.3333, 0.6667, 0.1863], ["N", 0.3333, 0.1667, 0.1863], ["N", 0.5, 0.5, 0.1863], ["N", 0.6667, 0.8333, 0.1863], ["N", 0.5, 0.0, 0.1863], ["N", 0.6667, 0.3333, 0.1863], ["N", 0.8333, 0.6667, 0.1863], ["N", 0.8333, 0.1667, 0.1863], ["Ga", 0.0, 0.5, 0.2295], ["Ga", 0.1667, 0.8333, 0.2295], ["Ga", 0.0, 0.0, 0.2295], ["Ga", 0.1667, 0.3333, 0.2295], ["Ga", 0.3333, 0.6667, 0.2295], ["Ga", 0.3333, 0.1667, 0.2295], ["Ga", 0.5, 0.5, 0.2295], ["Ga", 0.6667, 0.8333, 0.2295], ["Ga", 0.5, 0.0, 0.2295], ["Ga", 0.6667, 0.3333, 0.2295], ["Ga", 0.8333, 0.6667, 0.2295], ["Ga", 0.8333, 0.1667, 0.2295], ["N", 0.1667, 0.6667, 0.2437], ["N", 0.3333, 1.0, 0.2437], ["N", 0.1667, 0.1667, 0.2437], ["N", 0.3333, 0.5, 0.2437], ["N", 0.5, 0.8333, 0.2437], ["N", 0.5, 0.3333, 0.2437], ["N", 0.6667, 0.6667, 0.2437], ["N", 0.8333, 1.0, 0.2437], ["N", 0.6667, 0.1667, 0.2437], ["N", 0.8333, 0.5, 0.2437], ["N", 0.0, 0.8333, 0.2437], ["N", 1.0, 0.3333, 0.2437], ["H", 0.3333, 1.0, 0.2662], ["H", 0.1667, 0.1667, 0.2662], ["H", 0.3333, 0.5, 0.2662], ["H", 0.5, 0.8333, 0.2662], ["H", 0.6667, 0.6667, 0.2662], ["H", 0.6667, 0.1667, 0.2662], ["H", 0.8333, 0.5, 0.2662], ["H", 0.0, 0.8333, 0.2662], ["H", 1.0, 0.3333, 0.2662], ["O", 0.2905, 0.1734, 0.9576], ["O", 0.1225, 0.3006, 0.9599], ["O", 0.372, 0.406, 0.7136], ["Ta", 0.933, 0.8357, 0.7479], ["Zr", 0.9587, 0.6404, 0.6869], ["Zr", 0.7395, 0.2258, 0.6925], ["O", 0.0256, 0.0239, 0.8179], ["O", 0.4714, 0.5207, 0.808], ["Ta", 0.9586, 0.1492, 0.9314], ["Ta", 0.7435, 0.2387, 0.8016], ["Zr", 0.338, 0.2438, 0.74], ["O", 0.3702, 0.1187, 0.7739], ["O", 0.4346, 0.4628, 0.9609], ["O", 0.4156, 0.3582, 0.9031], ["O", 0.3555, 0.6521, 0.6571], ["O", 0.4822, 0.0713, 0.859], ["O", 0.2029, 0.6442, 0.8504], ["O", 0.362, 0.8621, 0.7212], ["O", 0.7323, 0.2264, 0.8421], ["Ta", 0.7322, 0.9643, 0.7322], ["Ta", 0.4538, 0.0253, 0.7518], ["O", 0.6809, 0.3036, 0.9621], ["O", 0.6645, 0.2838, 0.6611], ["Ta", 0.8555, 0.0054, 0.8098], ["Ta", 0.4341, 0.1996, 0.8764], ["Ta", 0.4368, 0.8105, 0.6873], ["O", 0.4988, 0.6749, 0.7015], ["O", 0.9963, 0.5536, 0.9625], ["O", 0.8681, 0.9612, 0.7626], ["O", 0.8258, 0.4219, 0.9126], ["O", 0.64, 0.0201, 0.9051], ["O", 0.5341, 0.858, 0.848], ["Ta", 0.7445, 0.4734, 0.7448], ["Zr", 0.9436, 0.6127, 0.9276], ["Ta", 0.1549, 0.9986, 0.9327], ["O", 0.3345, 0.0729, 0.721], ["O", 0.8024, 0.0406, 0.8463], ["O", 0.1414, 0.1442, 0.7126], ["Ta", 0.2873, 0.4554, 0.7914], ["O", 0.8281, 0.1605, 0.9596], ["Ta", 0.523, 0.837, 0.9366], ["O", 0.3769, 0.6796, 0.8067], ["O", 0.6019, 0.7207, 0.9137], ["O", 0.0291, 0.0469, 0.6621], ["O", 0.8758, 0.1938, 0.662], ["O", 0.1196, 0.3755, 0.7059], ["O", 0.8978, 0.2389, 0.9071], ["O", 0.2848, 0.0567, 0.9016], ["O", 0.9843, 0.5176, 0.6607], ["O", 0.7526, 0.5844, 0.7084], ["O", 0.1324, 0.1671, 0.9155], ["Ta", 0.7928, 0.7928, 0.9303], ["O", 0.6898, 0.8128, 0.6579], ["O", 0.1111, 0.6298, 0.9053], ["O", 0.2275, 0.8967, 0.8225], ["O", 0.5832, 0.9277, 0.7552], ["O", 0.5084, 0.5182, 0.6618], ["O", 0.2518, 0.5375, 0.757], ["O", 0.3226, 0.8419, 0.7728], ["Ta", 0.7263, 0.2432, 0.9279], ["O", 0.2588, 0.6337, 0.7047], ["O", 0.3871, 0.702, 0.9602], ["O", 0.2534, 0.2738, 0.7769], ["O", 0.1056, 0.6265, 0.7861], ["O", 0.5693, 0.2118, 0.9072], ["Ta", 0.0326, 0.1996, 0.6877], ["O", 0.8277, 0.6845, 0.9602], ["O", 0.4396, 0.9294, 0.6579], ["O", 0.8254, 0.4048, 0.7159], ["Zr", 0.1861, 0.0068, 0.6867], ["O", 0.049, 0.6541, 0.7292], ["O", 0.8506, 0.9714, 0.9129], ["O", 0.822, 0.6553, 0.7636], ["O", 0.6759, 0.6647, 0.8519], ["O", 0.5739, 0.1028, 0.7892], ["Ta", 0.2949, 0.3474, 0.9349], ["O", 0.7516, 0.8128, 0.7182], ["O", 0.2481, 0.4682, 0.9126], ["O", 0.7889, 0.4006, 0.7798], ["O", 0.7502, 0.619, 0.9069], ["O", 0.9904, 0.8331, 0.916], ["O", 0.4298, 0.5879, 0.8671], ["O", 0.1278, 0.8186, 0.6632], ["O", 0.6275, 0.9573, 0.6965], ["Ta", 0.2365, 0.7352, 0.8134], ["O", 0.3205, 0.1787, 0.8427], ["O", 0.0037, 0.8461, 0.7094], ["O", 0.8557, 0.1635, 0.7907], ["O", 0.0898, 0.9223, 0.7697], ["Ta", 0.5378, 0.6902, 0.8303], ["O", 0.6982, 0.8245, 0.8073], ["O", 0.9894, 0.9948, 0.959], ["Ta", 0.2556, 0.6158, 0.8892], ["Ta", 0.5806, 0.5456, 0.8835], ["O", 0.5555, 0.3746, 0.7466], ["O", 0.1816, 0.8832, 0.9589], ["Ta", 0.2151, 0.6821, 0.7454], ["O", 0.5318, 0.9864, 0.9589], ["O", 0.1928, 0.3405, 0.6589], ["O", 0.3164, 0.1342, 0.6587], ["O", 0.6052, 0.1491, 0.7278], ["O", 0.5775, 0.3925, 0.8643], ["O", 0.8747, 0.143, 0.7166], ["O", 0.156, 0.4018, 0.8177], ["Ta", 0.6642, 0.6699, 0.6834], ["Ta", 0.3065, 0.4935, 0.6889], ["O", 0.6836, 0.8399, 0.9606], ["Zr", 0.2219, 0.062, 0.8074], ["Ta", 0.6328, 0.0354, 0.8639], ["O", 0.3936, 0.7846, 0.9037], ["O", 0.8183, 0.6649, 0.6586]]}, "definitions": "The barrier for holes is the channel's valence edge less the insulator's, and that for electrons is the insulator's conduction edge less the channel's. By our own rule, the glass's valence edge passes over one filled level for every 20 anions, which in oxides usually puts it 0.2 to 0.7 eV under the highest, and with nitrogen can put it further. Its conduction edge passes over up to as many empty levels that are spread over fewer than ten atoms.", "run_times": ["r²SCAN and HSE06 on the channel's crystal (4 atoms): 11 s on 16 vCPUs (Intel Xeon).", "melt, quench and vibrations of the glass with PET-MAD, 6 runs (102 atoms): 1,715 to 2,335 s each on 4 vCPUs (AMD EPYC).", "r²SCAN relaxation of the glass in the DFT code, 6 runs (102 atoms): 155 to 706 s each on 16 vCPUs (AMD EPYC, Intel Xeon).", "levels of the glass in the DFT code, once with HSE06 and twice with dielectric-dependent PBE0, 6 runs (102 atoms): 249 to 494 s each on 16 vCPUs (AMD EPYC, Intel Xeon).", "melt and quench of the insulator on the channel with PET-MAD, 10 runs (279 atoms): 646 to 1,707 s each on 16 vCPUs (AMD EPYC, Intel Xeon).", "r²SCAN relaxation of the stack in the DFT code, 10 runs (369 atoms): 388 to 2,560 s each on 16 vCPUs (AMD EPYC, Intel Xeon)."]}